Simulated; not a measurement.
{"property": "XPS core-level shifts at a defect", "host": "β-Ga₂O₃", "formula": "Ga2O3", "space_group": "C2/m", "defect": "an interstitial Li", "symbol": "Li_i(+1)", "charge": 1, "series": ["Core-level shifts of Li in β-Ga₂O₃", "Core-level shifts of the host's atoms around an interstitial guest in β-Ga₂O₃"], "method": "Every value is calculated by DFT, and not measured, in the plane-wave PAW program VASP 6.6.1. The cell has 170 sites, on a lattice from r²SCAN in our DFT code, with one mean-value k-point, a cutoff of 410 eV, a finer grid for the density than usual and the PAW files Ga_d_GW, Li_GW and O. The start is the lowest state of this charge in an earlier search of many sites, shapes and spins, in r²SCAN and HSE06. Its relaxation is in the meta-GGA r²SCAN, as a closed shell. That state's bonds, charges and core levels are used to choose at most three atoms, within 5.5 Å of the defect. On that structure, r²SCAN, the screened hybrid HSE06 and the GGA PBEsol give each one's binding energy as the difference of two total energies (ΔSCF), without and with a whole core hole. Its electron leaves the cell, the valence electrons relax, and the atoms and the other core electrons are held. The hole has no spin, and there is no spin–orbit coupling. Such an energy holds a constant of the PAW file, so only its shift is given, from a reference in the same supercell. Our own code aligns each cell with the perfect one by its far atoms' core levels, and takes out the potential of a charged defect's images, as Kumagai and Oba's point charges (Phys. Rev. B 89, 195205) in the crystal's calculated static permittivity. Bader charges are from critic2, with the smooth valence density summed in the whole density's basins, so they can differ from all-electron ones. The warm-ups start from neutral atoms' density, which in a charged cell draws a harmless warning from VASP's mixer (BRMIX).", "definitions": "A positive shift is to a higher binding energy. It's that between two peaks of one sample, with one Fermi level, in the limit of few defects. A defect that moves the Fermi level also moves all the peaks together, which isn't counted. A charged defect's own potential is counted, with no screening by free carriers or by a nearby defect of the other sign. The initial-state part is from the Kohn–Sham core level in the ground state, and the screening part is the rest, which is negative where the electrons screen the hole better than at the reference. The final state is the one that an SCF with a closed shell reached, and there are no satellites, widths or intensities. Few atoms lie beside a dilute defect, so a shift doesn't show that its peak could be seen. A small v is a vacancy.", "lab_check": "This method missed its lab check, whose mark was a mean miss of 25%. On 36 shifts of a host's atom with one or two known bonds changed, r²SCAN's mean miss was 0.63 eV, or 56% of the measured shifts' mean size (59% in HSE06 and 52% in PBEsol). Of the 34 that were measured at 0.3 eV or more, it gave 33 the right sign and 1 almost no shift, but it gave the smaller shift of Si–H in silicon the wrong sign. All are lines of O, C, Si, Ge or As, so no metal's line was checked, and none was measured at a lone defect in a bulk crystal. They are of the same bond at a surface, at an interface or in a film, where its strain, screening and charge differ. Our shift was too large in 13 of the 14 where our defect was charged (mostly O–H), and too small in 15 of the 22 where it was neutral. On 6 shifts between two forms of a guest, mostly in heavily doped or implanted samples, r²SCAN's mean miss was 2.55 eV (89%), with every sign right. Most of that miss is from two shifts in SiO₂ between forms of opposite charge, which it made about 2.5 times too large.", "known_error": "In our tests in r²SCAN, a cell about twice as large moved 35 shifts at 16 charged defects by a mean 0.02 eV (1.5% of their mean size) and at most 0.08, and 12 shifts at 6 neutral ones by a mean 0.04 eV (6%) and at most 0.15, at a deep defect in silicon. A cutoff of 600 eV with harder PAW files for the light elements moved 20 shifts by a mean 0.01 eV (0.7%). Like atoms' core levels in the perfect cells differ by up to 0.04 eV, and mostly by under 0.01, so a shift of under 0.1 eV means little. Searching 61 defects again, with three times the random moves, found a lower state at 7 of their 183 stable charges (4%).", "lines": [{"line": "Li 1s", "atom": "Li1", "which": "the defect's own Li", "neighbours_in_r²SCAN": "4 O at 1.75 to 2.24 Å and 4 Ga at 2.30 to 2.61 Å", "Bader_charge_in_r²SCAN_e": 0.82, "against": "the line of Li_Ga(-2) in the same crystal", "shift_eV": {"r²SCAN": 2.18, "HSE06": 2.19, "PBEsol": 2.07}, "agreement_between_methods": "The three methods agree on the sign. They span 0.12 eV, or 6% of their mean size.", "parts_in_r²SCAN_eV": {"initial_state": 2.65, "screening": -0.47}, "alignment_and_images_included_in_r²SCAN_eV": 0.99, "reference_sites_in_r²SCAN": [{"neighbours": "6 O at 1.98 to 2.26 Å", "Bader_charge_e": 0.87}]}, {"line": "Ga 2p", "atom": "Ga6", "which": "the Ga whose bonds the defect changes most, or one of several such, which is on or near a site of its own, 2.3 Å from the nearest part of the defect", "neighbours_in_r²SCAN": "6 O at 1.88 to 2.13 Å and 1 Li at 2.30 Å", "Bader_charge_in_r²SCAN_e": 1.97, "against": "the line of Ga on the same kind of site in the perfect crystal", "shift_eV": {"r²SCAN": 0.64, "HSE06": 0.65, "PBEsol": 0.61}, "shift_from_the_mean_line_of_all_its_sites_eV": {"r²SCAN": 0.59, "HSE06": 0.6, "PBEsol": 0.55}, "agreement_between_methods": "The three methods agree on the sign. They span 0.04 eV, or 6% of their mean size.", "parts_in_r²SCAN_eV": {"initial_state": 0.69, "screening": -0.05}, "alignment_and_images_included_in_r²SCAN_eV": 0.3, "reference_sites_in_r²SCAN": [{"share": 0.5, "neighbours": "4 O at 1.84 to 1.87 Å", "Bader_charge_e": 1.91, "shift_from_the_mean_eV": 0.04}, {"is_this_atom's": true, "share": 0.5, "neighbours": "6 O at 1.94 to 2.08 Å", "Bader_charge_e": 2.0, "shift_from_the_mean_eV": -0.04}]}, {"line": "O 1s", "atom": "O2", "which": "the O whose bonds the defect changes most, or one of several such, which is on or near a site of its own, 1.8 Å from the nearest part of the defect", "neighbours_in_r²SCAN": "1 Li at 1.75 Å and 3 Ga at 1.89 to 1.99 Å", "Bader_charge_in_r²SCAN_e": -1.35, "against": "the line of O on the same kind of site in the perfect crystal", "shift_eV": {"r²SCAN": 0.66, "HSE06": 0.67, "PBEsol": 0.62}, "shift_from_the_mean_line_of_all_its_sites_eV": {"r²SCAN": 0.43, "HSE06": 0.44, "PBEsol": 0.4}, "agreement_between_methods": "The three methods agree on the sign. They span 0.05 eV, or 8% of their mean size.", "parts_in_r²SCAN_eV": {"initial_state": 0.57, "screening": 0.09}, "alignment_and_images_included_in_r²SCAN_eV": 0.3, "reference_sites_in_r²SCAN": [{"share": 0.33, "neighbours": "4 Ga at 1.87 to 2.08 Å", "Bader_charge_e": -1.31, "shift_from_the_mean_eV": 0.1}, {"share": 0.33, "neighbours": "3 Ga at 1.84 to 1.94 Å", "Bader_charge_e": -1.3, "shift_from_the_mean_eV": 0.12}, {"is_this_atom's": true, "share": 0.33, "neighbours": "3 Ga at 1.84 to 1.94 Å", "Bader_charge_e": -1.3, "shift_from_the_mean_eV": -0.22}]}], "structure_in_r²SCAN": {"shape": "One Li lies between the sites, with 4 O at 1.75 to 2.24 Å and 4 Ga at 2.30 to 2.61 Å.", "largest_force_eV_per_Å": 0.02, "triplet_above_the_closed_shell_at_this_structure_and_k_point_eV": 3.6, "nearest_and_most_shifted_atoms": {"columns": "atom, x, y and z (Å from the defect's middle), Bader charge (e), and initial-state shift (eV; Ga 2p, Li 1s and O 1s) from its own site in the perfect crystal, or for one of the defect's own atoms from its reference", "rows": ["Li1 0.000 0.000 0.000 +0.82 +2.65", "O2 -1.586 -0.002 0.740 -1.35 +0.57", "O3 1.047 1.463 -0.385 -1.33 +0.55", "O4 1.048 -1.465 -0.388 -1.33 +0.56", "O5 -0.567 -0.005 -2.167 -1.33 +0.39", "Ga6 1.516 -0.004 -1.734 +1.97 +0.69", "Ga7 -2.121 -0.007 -1.075 +1.88 +0.62", "Ga8 1.546 -1.556 1.411 +1.89 +0.49", "Ga9 1.547 1.556 1.413 +1.89 +0.49", "O10 2.484 0.000 1.674 -1.29 +0.39", "O11 0.113 -1.493 2.613 -1.31 +0.35", "O12 0.113 1.498 2.615 -1.31 +0.36", "Ga13 -1.815 -1.533 1.980 +2.00 +0.37", "Ga14 -1.818 1.532 1.981 +2.00 +0.37", "O15 -1.430 3.026 0.809 -1.30 +0.30", "O16 -1.427 -3.030 0.807 -1.30 +0.31", "O17 1.516 1.507 -2.983 -1.30 +0.56", "O18 1.519 -1.514 -2.983 -1.30 +0.55"]}, "references": {"Li_Ga(-2)": "One Li lies on a 6-fold site of Ga, with 6 O at 1.98 to 2.26 Å. The site of Ga that holds Li is of kind 2 of 2, which has 6 O at 1.94 to 2.07 Å in the perfect crystal."}, "primitive_cell_Å": ["0.0000 3.0398 0.0000", "-1.3888 0.0000 5.6410", "6.1283 -1.5199 0.0022"], "supercell_matrix": [[-2, -2, -1], [-4, 1, 0], [1, -1, -2]], "nearest_image_Å": 12.6}, "run_times": ["r²SCAN relaxation in VASP, with core levels and a triplet's single point, 2 runs (170 to 171 atoms): 1,922 to 2,014 s each on 16 vCPUs (AMD EPYC).", "r²SCAN relaxation of the perfect cell in VASP, with core levels (170 atoms): 1,010 s on 16 vCPUs (AMD EPYC).", "r²SCAN single point in VASP, and its Bader charges in critic2, 3 runs (170 to 171 atoms): 446 to 624 s each on 16 vCPUs (AMD EPYC).", "r²SCAN single points without a core hole and with each, in VASP, from a semilocal warm-up, 4 runs (170 to 171 atoms): 1,486 to 2,180 s each on 16 vCPUs (AMD EPYC).", "HSE06 single point without a core hole, in VASP, from a semilocal warm-up, 3 runs (170 to 171 atoms): 2,408 to 3,363 s each on 16 vCPUs (AMD EPYC).", "HSE06 single point with a core hole, in VASP, from a semilocal warm-up, 9 runs (170 to 171 atoms): 2,048 to 4,087 s each on 16 vCPUs (AMD EPYC, Intel Xeon).", "PBEsol single points without a core hole and with each, in VASP, from a semilocal warm-up, 4 runs (170 to 171 atoms): 421 to 1,264 s each on 16 vCPUs (AMD EPYC).", "PBEsol single point without a core hole, in VASP, from a semilocal warm-up (170 atoms): 371 s on 16 vCPUs (AMD EPYC)."]}